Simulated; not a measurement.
{"formula": "Ba3Fe2O5Te", "space_group": "P4/mmm", "property": "lattice thermal conductivity", "of": {"temperature_K": 600}, "method": {"name": "the phonons' Boltzmann equation with three-phonon, four-phonon and isotope scattering but none by spins, and wave-like tunnelling between branches, on forces from r²SCAN", "program": "The DFT code, phono3py 4.13 and FourPhonon 1.3, with our own scripts for the force constants", "known_error": "In our tests near 300 K, some in PBEsol, crystals that were too anharmonic for this method or had imaginary modes came out at 0.3 to 4 times the measured value."}, "notes": ["The crystal is taken as perfectly ordered, and any mixing of its elements on one kind of site, as in a solid solution, would usually lower the conductivity, and greatly if their masses differ widely.", "The forces are those of the antiferromagnetic state that was calculated, at 0 K. Heat that the spins carry is left out, and so is their scattering of phonons. That scattering would lower the lattice's part, above all where the spins are disordered. In our test at 300 K, MnF₂, MnO and MnTe, and NiO and Fe₂O₃ with a U, came out at 0.7 to 1.4 times their measured conductivities, but Cr₂O₃ at 3.4 times.", "An element's sites are numbered in the order in which the structure lists them.", "Wavevectors q are in the reciprocal axes of the conventional cell.", "The values leave out spin–orbit coupling.", "The remaining notes are on the crystal's structure and ground state.", "The ground state's two gaps alone don't show whether spin–orbit coupling has inverted the bands.", "With spin–orbit coupling a gap in r²SCAN is usually too narrow, unless the bands are inverted, so it needn't be nearer the real one than the gap without.", "r²SCAN can choose the wrong magnetic order, or give one to a crystal that really has none."], "caution": "Some of these results are doubtful; see the notes after them.", "structure": {"cell": {"a": 4.048, "c": 12.009}, "sites": [["Ba", "1a", 0, 0, 0], ["Ba", "2g", 0, 0, 0.3276], ["Fe", "2h", 0.5, 0.5, 0.156], ["O", "1c", 0.5, 0.5, 0], ["O", "4i", 0, 0.5, 0.1792], ["Te", "1d", 0.5, 0.5, 0.5]], "relaxed_in": "r²SCAN", "starting_structure": "a calculated one from the Materials Project"}, "values": {"conductivity_W_per_m_K": null}, "ground_state": {"method": "r²SCAN", "program": "dft", "energy_above_hull_meV_per_atom": 34, "magnetic_order": "antiferromagnetic"}, "notes_on_the_results": {"notes": ["The conductivity isn't settled, since at 600 K the calculated widths of its phonons are on average 15.6% of their frequencies, counting none as over 100%, and we trust this perturbation theory only up to 8%. The fitted force constants give no imaginary phonon.", "The solution itself came to 1.52 W/(m K), as a mean over directions. That and the figures below may be far off, and count as no values. In our tests, crystals that were too anharmonic mostly came out at 0.4 to 0.9 times their measured conductivities, but CuI at 4 times. The force constants were fitted to the forces in 42 randomly displaced supercells, with Born charges found by perturbation theory with PBEsol+U, on the crystal as relaxed in that, with a U of 3.5 eV on Fe.", "By direction, the solution came to 1.71 W/(m K) in the plane of a and b, and 1.12 along c.", "The heat capacity is 2.24 MJ/(m³ K). In displacements as large as classical thermal motion's, the cubic forces are 23% of the harmonic ones. The strongest bonds set that figure, which says little of a loosely held atom. Over all the modes, most of which carry little heat, the phonons' widths are on average 15.6% of their frequencies. Four-phonon collisions make 13% of the scattering of those that carry the heat.", "Half of the heat is carried by phonons below 61 cm⁻¹, and nine tenths below 295, in a spectrum that reaches 718 and whose widest gap runs from 525 to 671. Half is carried by free paths of over 5.2 nm, in modes that hold 1.5% of the heat capacity. Half is carried by phonons that are faster than 2.5 km/s, and half by those that live longer than 2.8 ps. These medians follow whichever modes still carry the heat, so more scattering can raise them.", "By frequency, in steps of 50 cm⁻¹ from zero, the shares of the heat are 40, 32, 8, 4, 3, 4 and 5%, with 5% above 350. By branch, counted from the lowest at each wavevector, the first 6 carry 14, 21, 20, 6, 6 and 3%, and the other 27 together 31%.", "These are the 8 modes with the largest shares of the heat on this mesh of 845 wavevectors, each with its number of equivalent wavevectors, its frequency, speed and lifetime, and their joint share: branch 3 at q = (0, 0, 1/5), ×2, 24 cm⁻¹, 4.2 km/s, 43 ps, 5.8%; branch 2 at q = (1/13, 0, 0), ×4, 22 cm⁻¹, 3.3 km/s, 18 ps, 3.6%; branch 2 at q = (1/13, 0, 1/5), ×8, 27 cm⁻¹, 3.1 km/s, 11 ps, 3.0%; branch 1 at q = (1/13, 0, 0), ×4, 18 cm⁻¹, 2.8 km/s, 16 ps, 2.4%; branch 3 at q = (1/13, 0, 1/5), ×8, 40 cm⁻¹, 4.5 km/s, 3.6 ps, 2.1%; branch 3 at q = (1/13, 1/13, 1/5), ×8, 53 cm⁻¹, 4.5 km/s, 3.6 ps, 2.0%; branch 1 at q = (1/13, 0, 1/5), ×8, 21 cm⁻¹, 2.4 km/s, 11 ps, 1.8%; branch 3 at q = (1/13, 0, 0), ×4, 30 cm⁻¹, 4.7 km/s, 3.8 ps, 1.5%. The modes nearest Γ also stand for the longer waves that the mesh misses, so their shares, and those of the lowest frequencies, depend on the mesh.", "It would be 12% higher without four-phonon scattering, the same with one isotope of each element, and the same by relaxation times, which treat every collision as resisting the flow. Tunnelling between modes gives 30% of it, or 0.46 W/(m K), which is left out of the shares of the heat above. Our own correction for the longest sound waves, which phono3py's mesh samples poorly, gives 8% of the conductivity. In grains of 100 nm, whose walls scatter every phonon, it is 1.37 W/(m K), or 90% as much. That includes 0.46 W/(m K) of tunnelling, which was calculated again with the walls' scattering added to the modes' widths. Of the heat in those grains, tunnelling aside, half is carried below 68 cm⁻¹ and nine tenths below 306, and the lowest three branches carry 49%. With tunnelling, the conductivity within such a grain is 1.60 W/(m K) along a, 1.60 along b and 0.91 along c. Tunnelling isn't calculated again for the mean values without four-phonon scattering and with one isotope of each element, but is held at 0.46 W/(m K).", "By the fitted force constants, the lowest optical mode at Γ is 71 cm⁻¹, moving the atoms mostly perpendicular to c, with 53% of its kinetic energy on Ba (44% on Ba1) and 36% on Te; and the lowest mode of the waves that double the cell, at Z, is 35 cm⁻¹, moving the atoms mostly perpendicular to c, with 64% of its kinetic energy on Ba (36% on Ba1 and 28% on Ba2), 23% on Fe and 13% on O. Under 40 cm⁻¹ the fit can be off by tens of cm⁻¹, and can hide a weak instability. A mode can be low because its atoms are heavy, so these shares needn't show which atom is held most loosely.", "At 600 K its phonons are strongly damped. Heat then also shifts their frequencies, which is left out, and can change the value by a third or more.", "A separate calculation of its harmonic spectrum, by frozen waves, found no imaginary mode at its own wavevectors.", "The remaining notes are on the crystal's structure and ground state.", "Without a U, the gap in r²SCAN of a compound with moments on an open d shell can be several times too narrow."]}, "run_times": {"this_property": ["Drawing of randomly displaced supercells: 2 s on 4 vCPUs (AMD EPYC).", "r²SCAN single point, 46 runs (spin-polarised): from 21 s (66 atoms, 6 k-points) to 3.6 min (110 atoms, 6 k-points) on 16 vCPUs, summing to 49 min.", "PBEsol+U single point, 6 runs (22 atoms, spin-polarised): from 9 s (16 k-points, light settings) to 29 s (128 k-points) on 4 vCPUs (AMD EPYC), summing to 1.7 min.", "PBEsol+U search for the lowest filling of the orbitals, 2 runs (22 atoms, 8 k-points, spin-polarised, light settings): 10 to 91 s each on 4 vCPUs (AMD EPYC).", "PBEsol+U relaxation (22 atoms, 75 k-points, spin-polarised, 6 steps): 23 s on 16 vCPUs (AMD EPYC).", "PBEsol+U single point with band energies, 3 runs (22 atoms, 100 k-points, spin-polarised): from 15 s (bands at 16 k-points) to 24 s (bands at 58 k-points) on 16 vCPUs (AMD EPYC), summing to 58 s.", "PBEsol+U single point with band energies, 3 runs (22 atoms, 100 k-points, bands at 6 k-points, spin-polarised): 23 to 25 s each on 4 vCPUs (AMD EPYC), summing to 73 s.", "PBEsol+U DFPT permittivity and Born charges with their ground state (22 atoms, 100 k-points, 400-point k-mesh for the field's response in a reduced basis, spin-polarised): 11 min on 16 vCPUs (Intel Xeon).", "phono3py and FourPhonon, phonon Boltzmann transport with three-phonon scattering and randomly sampled four-phonon processes, after a fit of force constants to given forces (11 atoms, 845 three-phonon q-points): 3.4 min on 16 vCPUs (AMD EPYC).", "Together these used 18 vCPU-hours."]}}